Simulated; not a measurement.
{"formula": "Y2MgP", "space_group": "R-3m", "property": "relaxed structure and formation energy", "method": {"name": "r²SCAN+rVV10", "program": "dft"}, "notes": ["A learned potential took the relaxation's first steps, and DFT finished it. No distortion of lower symmetry was looked for, except any that an order of spins or orbitals brings, so the crystal may be unstable against one.", "The hull is built from a list of measured and predicted phases of these elements, in the same method. Most of those were relaxed by a learned potential and then loosely by DFT, which in a few left the potential's cell as it was.", "In our tests the cohesive energies of 22 transition metals missed by 0.4 eV per atom on average, and a compound carries its elements' errors in proportion.", "The states at the Fermi level are averaged over about 0.1 eV.", "Our list of phases has no other structure of this formula, so none was compared."], "values": {"formation_energy_eV_per_atom": -0.872, "energy_above_hull_meV_per_atom": 126, "cohesive_energy_eV_per_atom": 4.38, "band_gap_eV": 0.0, "states_at_fermi_level_per_eV_per_atom": 0.59, "unenhanced_sommerfeld_coefficient_mJ_per_K2_per_mol_of_atoms": 1.39, "density_g_per_cm3": 3.56, "volume_Å3_per_atom": 27.16, "magnetic_order": "none", "dimensions_of_bonding": 3, "is_polar": false, "nearest_neighbours_Å": {"Y–P": 2.74, "Y–Mg": 3.43}, "neighbours": {"Y": "3 P at 2.74 Å and 3 Mg at 3.43 Å", "Mg": "6 Y at 3.43 Å", "P": "6 Y at 2.74 Å [PY₆ octahedron]"}, "shortest_distances_of_other_pairs_Å": {"Y–Y": 3.86, "Mg–Mg": 3.86}, "lowest_mixture_of_other_formulas": [{"formula": "YMg", "space_group": "Pm-3m", "share_of_atoms": 0.5, "formation_energy_eV_per_atom": -0.111, "structure_is_from": "the Materials Project"}, {"formula": "YP", "space_group": "Fm-3m", "share_of_atoms": 0.5, "formation_energy_eV_per_atom": -1.885, "structure_is_from": "the Materials Project"}], "energy_above_that_mixture_meV_per_atom": 126}, "structure": {"cell": {"a": 3.857, "c": 25.298}, "sites": [["Y", "6c", 0, 0, 0.2301], ["Mg", "3a", 0, 0, 0], ["P", "3b", 0, 0, 0.5]], "relaxed_in": "r²SCAN+rVV10", "before_relaxation": {"source": "a calculated one from the Alexandria database", "space_group": "R-3m", "cell": {"a": 3.87, "c": 25.169}, "sites": [["Y", "6c", 0, 0, 0.2303], ["Mg", "3a", 0, 0, 0], ["P", "3b", 0, 0, 0.5]]}}, "notes_on_the_results": {"notes": ["Through its 3 P, Y shares edges with 3 Y, and corners with 9 Y (Y–P–Y 89 to 180°). That count leaves out Mg.", "The formation energy is relative to hcp Y (ferromagnetic in r²SCAN+rVV10, unlike the real metal; the moments lower that metal by about 40 meV per Y atom), hcp Mg and black P (measured enthalpies usually start from red P or else from white P, which lies higher).", "No lower state came from starting with parallel spins."], "on_the_method": {"known_error": "On compounds with a large volume per atom in our tests, it missed measured formation enthalpies by 0.06 eV per atom and volumes by 1.7% on average. Its competing phases and elements may have used any of our builds. Put on one zero, their energies agreed within 0.13 meV per atom in nine of ten, but about one magnetic run in fifty ended in another state."}}, "run_times": {"relaxation_and_ground_state": ["The learned potential PET-MAD, first guess at the structure, which DFT may not use (4 atoms): 16 s on 4 vCPUs (Intel Xeon).", "r²SCAN+rVV10 single point, 4 runs (4 atoms): from 5 s (432 k-points, light settings) to 9 s (432 k-points, spin-polarised, light settings) on 4 vCPUs (AMD EPYC), summing to 27 s.", "r²SCAN+rVV10 relaxation (4 atoms, 432 k-points, 5 steps): 12 s on 4 vCPUs (AMD EPYC).", "r²SCAN+rVV10 relaxation (4 atoms, 2,646 k-points, 4 steps): 11 s on 16 vCPUs (Intel Xeon).", "r²SCAN+rVV10 single point with band energies (4 atoms, 400 k-points, bands at 276 k-points): 8 s on 4 vCPUs (AMD EPYC).", "Together these used 7.1 vCPU-minutes."]}}